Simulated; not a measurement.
{"formula": "AlF3", "space_group": "R-3c", "property": "elastic stiffness", "method": {"name": "r²SCAN, from the stresses under strains of about 1% with the atoms relaxed, at 0 K", "program": "dft", "known_error": "In our tests of r²SCAN on semiconductors and insulators without moments, the bulk modulus was typically 6% from the measured one (167 crystals), and the shear modulus 4%, mostly too high (57)."}, "notes": ["The constants are the independent ones, in Voigt's notation, with x along a and y in the plane of a and b.", "The first three moduli are a polycrystal's, as Hill's means of Reuss's and Voigt's bounds, and they give the sound speeds and the Debye temperature. The hydrostatic bulk modulus is a single crystal's, in the limit of zero pressure. The minimum conductivity is Cahill's estimate of what vibrations alone would carry in the same solid fully disordered, at high temperature, and isn't the crystal's.", "An elastically stable crystal can still have unstable vibrations.", "The remaining notes are on the crystal's structure and ground state.", "The gap of a halide in r²SCAN is typically 25 to 35% too narrow, by our tests."], "caution": "Some of these results are doubtful; see the notes after them.", "structure": {"cell": {"a": 4.883, "c": 12.483}, "sites": [["Al", "6b", 0, 0, 0], ["F", "18e", 0.4135, 0, 0.25]], "relaxed_in": "r²SCAN", "starting_structure": "a calculated one from the Materials Project"}, "values": {"bulk_modulus_GPa": 47.0, "shear_modulus_GPa": 69.6, "young_modulus_GPa": 140, "poisson_ratio": 0.0, "elastically_stable": true, "elastic_constants_GPa": {"C11": 121, "C12": -41.9, "C13": 34.9, "C33": 190, "C44": 86.3, "C14": -32.0}, "density_g_per_cm3": 3.25, "hydrostatic_bulk_modulus_GPa": 39.6, "bulk_modulus_bounds_GPa": [39.6, 54.3], "shear_modulus_bounds_GPa": [61.3, 77.9], "universal_anisotropy_index": 1.7, "bulk_over_shear_modulus": 0.67, "young_moduli_along_x_y_z_GPa": [90.3, 90.3, 160], "linear_compressibilities_along_x_y_z_per_TPa": [12.2, 12.2, 0.76], "longitudinal_sound_speed_km_per_s": 6.56, "transverse_sound_speed_km_per_s": 4.63, "mean_sound_speed_km_per_s": 5.02, "debye_temperature_K": 678, "minimum_lattice_thermal_conductivity_W_per_m_K": 1.8}, "measured": ["Measured: bulk modulus 53.06 GPa (powder, 295 K, diamond-anvil X-ray diffraction).", "Measured: density 3.1 g/cm³ (trigonal).", "Measured: density 3.07 g/cm³ (288 to 298 K)."], "ground_state": {"method": "r²SCAN", "program": "dft", "energy_above_hull_meV_per_atom": 0, "magnetic_order": "none"}, "notes_on_the_results": {"notes": ["The crystal is so anisotropic that its polycrystal's bulk modulus, and what follows from that, is only a rough guide.", "The remaining notes are on the crystal's structure and ground state.", "The crystal's relaxation began in space group C2/c with 8 atoms in the primitive cell, and ended within 0.03 Å of the higher symmetry of space group R-3c."]}, "run_times": {"this_property": ["r²SCAN relaxation in a fixed cell for the elastic constants, 2 runs (8 atoms, 6×6×6 k-mesh): 7 s (3 steps) and 8 s (4 steps) on 16 vCPUs (AMD EPYC).", "r²SCAN relaxation in a fixed cell for the elastic constants, 3 runs (8 atoms, 6×6×6 k-mesh): from 5 s (1 step) to 20 s (3 steps) on 4 vCPUs (AMD EPYC), summing to 44 s.", "Together these used 6.9 vCPU-minutes."]}}